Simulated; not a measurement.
{"formula": "GdPSeS3", "space_group": "P2_1/m", "property": "band gap and magnetic moments under pressure", "method": {"name": "r²SCAN+rVV10, from cells of slightly less and more volume with the shape and atoms relaxed, at 0 K", "program": "dft", "known_error": "In our tests of r²SCAN on nine mostly stiff crystals without moments, the gap's dE/d ln V was on average 1.0 eV from the measured one and its dE/dP 7 meV per GPa, though a soft crystal's error per GPa can be many times that, and those tests say nothing of a magnet's slopes."}, "notes": ["Its molecules, chains or layers are only weakly bound to one another, so the modulus, and any slope per GPa, is rough.", "The remaining notes are on the crystal's structure and ground state.", "The gap in r²SCAN+rVV10 is typically 20 to 30% too narrow, by our tests.", "r²SCAN+rVV10 can choose the wrong magnetic order, or give one to a crystal that really has none."], "caution": "Some of these results are doubtful; see the notes after them.", "structure": {"cell": {"a": 6.508, "b": 6.463, "c": 6.866, "beta": 93.36}, "sites": [["Gd", "2e", 0.2073, 0.25, 0.4305], ["P", "2e", 0.7028, 0.25, 0.2892], ["Se", "2e", 0.6343, 0.25, 0.6039], ["S", "2e", 0.4468, 0.25, 0.1136], ["S", "4f", 0.1069, 0.5022, 0.7538]], "relaxed_in": "r²SCAN+rVV10", "starting_structure": "a calculated one from the Open Quantum Materials Database"}, "values": {"gap_slope_with_pressure_meV_per_GPa": -113, "gap_slope_with_log_volume_eV": 2.57, "least_direct_gap_slope_with_log_volume_eV": 0.91, "log_moment_slope_with_log_volume": 0.01, "hydrostatic_bulk_modulus_GPa": 22.7}, "ground_state": {"method": "r²SCAN+rVV10", "program": "dft", "energy_above_hull_meV_per_atom": 11, "band_gap_eV": 1.97, "magnetic_order": "antiferromagnetic", "kind_of_order_is_decided_in_this_method": false}, "notes_on_the_results": {"notes": ["With 2% less and more volume (steps of 0.02 in ln V), and the shape and atoms relaxed, in the same magnetic order, the pressure changes by +0.51 and −0.40 GPa, which is a bulk modulus of 22.7 GPa. Each 1% of volume changes a by 0.07%, b by 0.18% and c by 0.75%, and the angles too.", "The r²SCAN+rVV10 gap changes by −53 meV when squeezed and by +50 meV when stretched, so dE/d ln V is 2.57 eV and dE/dP is −113.0 meV per GPa.", "The least direct gap changes by −18 meV when squeezed and by +18 meV when stretched, so its dE/d ln V is 0.91 eV and its dE/dP is −40.1 meV per GPa.", "The integral of the spin density's size, which is 1.20 μB per atom, changes by −0.01% when squeezed and by +0.01% when stretched, so d ln m/d ln V is 0.01.", "A slope of under 1 eV in the volume is within the method's error, so even its sign is unsure.", "The remaining notes are on the crystal's structure and ground state.", "The crystal's relaxation began in space group P-1 with 12 atoms in the primitive cell, and ended within 0.03 Å of the higher symmetry of space group P2_1/m.", "The magnetic order is undecided, since the lowest states are too close to rank with confidence.", "The gap depends on the order: in r²SCAN+rVV10 and on the same k-points, another state, with a net moment of 7.0 μB per formula unit, has a gap that is 0.14 eV narrower."]}, "run_times": {"this_property": ["r²SCAN+rVV10 relaxation in a fixed cell, 11 runs (12 atoms, 128 k-points, spin-polarised): from 71 s to 3.4 min (both of those: 5 steps) on 16 vCPUs, summing to 23 min.", "r²SCAN+rVV10 single point with band energies, 3 runs (12 atoms, 128 k-points, bands at 82 k-points, spin-polarised): 58 to 72 s each on 16 vCPUs (Intel Xeon), summing to 3.4 min.", "Together these used 6.9 vCPU-hours."]}}